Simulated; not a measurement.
{"formula": "Sr2Mn3(HPO4)2(PO4)2", "space_group": "P2_1/c", "property": "surface energy and band edges", "of": {"face": "(0 1 1)", "termination": "half a plane of O, with O at 1.29 Å, P at 1.37 Å, Mn at 1.51 Å, O at 1.72 Å, 2 O at 1.85 Å, O at 2.04 Å, half a plane of O at 2.35 Å and SrPO at 2.56 Å beneath it as cut"}, "method": {"name": "r²SCAN+U (U = 1.7 eV on Mn) on a slab", "program": "dft"}, "notes": ["The cut isn't flat, but goes round some atoms.", "The cut breaks 9.9 Sr–O (2.55 to 3.04 Å) and 7.9 Mn–O (2.12 to 2.19 Å) bonds per nm², for the two new faces together.", "With a U, the d or f electrons at a face may have several states, and no other was sought.", "The slab is bare and stoichiometric. A learned potential (PET-OMat) chose its cut and starting positions, from which r²SCAN+U relaxed it, with its middle held.", "The remaining notes are on the crystal's structure and ground state.", "In our tests on oxides of divalent Mn or Ni, the gap in r²SCAN with a U was mostly too narrow, by up to 1.8 eV.", "r²SCAN+U can choose the wrong magnetic order, or give one to a crystal that really has none."], "caution": "Some of these results are doubtful; see the notes after them.", "structure": {"cell": {"a": 7.86, "b": 8.758, "c": 9.655, "beta": 101.67}, "sites": [["Sr", "4e", 0.4265, 0.0231, 0.2662], ["Mn", "2a", 0, 0, 0], ["Mn", "4e", 0.106, 0.6437, 0.0952], ["H", "4e", 0.3954, 0.1575, 0.9285], ["P", "4e", 0.144, 0.2029, 0.7305], ["P", "4e", 0.3503, 0.7155, 0.438], ["O", "4e", 0.0601, 0.1799, 0.8601], ["O", "4e", 0.063, 0.0945, 0.6091], ["O", "4e", 0.1205, 0.1293, 0.1849], ["O", "4e", 0.2427, 0.6246, 0.5244], ["O", "4e", 0.299, 0.6965, 0.2783], ["O", "4e", 0.3419, 0.1715, 0.7746], ["O", "4e", 0.3513, 0.6167, 0.9855], ["O", "4e", 0.4563, 0.1547, 0.0331]], "relaxed_in": "r²SCAN+U (U = 1.7 eV on Mn)", "starting_structure": "a measured one from the Crystallography Open Database", "slab": {"atoms": 108, "thickness_A": 12.9, "surface_cell": {"a": 7.86, "b": 13.04, "gamma": 81.4}}}, "values": {"surface_energy_J_per_m2": null, "ionisation_energy_eV": null, "electron_affinity_eV": null}, "ground_state": {"method": "r²SCAN+U", "program": "dft", "energy_above_hull_meV_per_atom": 0, "magnetic_order": "antiferromagnetic"}, "notes_on_the_results": {"notes": ["More than 3.5 Å below the face, neighbouring atoms move 0.5 Å against each other as the slab relaxes, so it may no longer be a piece of this crystal. So its figures are unreliable, and none is given as a value.", "The remaining notes are on the crystal's structure and ground state.", "In rougher runs, whose k-points may differ, another magnetic order lies only 2.7 meV per Mn above the one that is given, and has a gap in r²SCAN+U that is about 0.4 eV narrower."], "on_the_method": {"known_error": "None applies, since it gives no value."}}, "run_times": {"this_property": ["The learned potential PET-OMat, first guess at the structure, which DFT may not use (54 atoms): 17 s on 4 vCPUs (AMD EPYC).", "The learned potential PET-OMat, screening and relaxations of candidate slabs, 8 runs: from 9 s (at most 96 atoms) to 26 min (at most 200 atoms, 12 faces) on 16 vCPUs (AMD EPYC), summing to 47 min.", "r²SCAN+U relaxation in a fixed cell, 7 runs (spin-polarised, cell with vacuum): from 2.5 min (108 atoms, 6 k-points, 8 steps) to 14 min (162 atoms, 4 k-points, 14 steps) on 16 vCPUs, summing to 37 min.", "r²SCAN+U single point, 14 runs (spin-polarised): from 22 s (54 atoms, 24 k-points) to 5.5 min (162 atoms, 9 k-points, cell with vacuum) on 16 vCPUs, summing to 33 min.", "r²SCAN+U single point with band energies, 5 runs (spin-polarised): from 19 s (54 atoms, 12 k-points, bands at 1 k-point) to 20 min (162 atoms, 6 k-points, bands at 17 k-points, cell with vacuum) on 16 vCPUs (Intel Xeon), summing to 47 min.", "HSE06 single point with band energies (54 atoms, 12 k-points, bands at 1 k-point, spin-polarised): 96 s on 32 vCPUs (Intel Xeon).", "HSE06 single point, 2 runs (108 atoms, 4 k-points, spin-polarised, cell with vacuum): 11 to 16 min each on 16 vCPUs (Intel Xeon).", "Together these used 52 vCPU-hours.", "These runs were for 5 cuts of its faces together."]}}